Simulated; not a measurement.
{"formula": "InTiNbO6", "space_group": "P-31c", "property": "large polarons", "method": {"name": "r²SCAN, by Fröhlich's model and Feynman's solution of it, from the band masses, the Born charges and the vibrations at Γ", "program": "dft", "known_error": "In our tests on six simple semiconductors and halides, the electrons' coupling lay within 20% of the value that follows from measurements in five (listed by Devreese, arXiv:cond-mat/0004497) and was half of it in CuCl (whose measured phonon we took from memory), and holes, edges of d or f bands and compounds of Pb, Bi or Po weren't tested."}, "notes": ["Spin–orbit coupling is left out. Where an edge is made of the levels of In, other than s levels, it can change that carrier's mass severalfold, and the other values change with the mass.", "Masses are in electron masses, at the polar phonons' energy from each band edge, and α is the Fröhlich coupling. The model leaves out short-range forces, which can trap a carrier whatever its α.", "Here k is in the reciprocal vectors of the cell that is given.", "The remaining notes are on the crystal's structure and ground state.", "In a wide-gap oxide of Ti, V, Nb, Ta, Mo or W, the gap in r²SCAN is typically 0 to 15% below the measured edge of absorption, by our tests."], "caution": "Some of these results are doubtful; see the notes after them.", "structure": {"cell": {"a": 5.138, "c": 9.151}, "sites": [["In", "2b", 0, 0, 0], ["Ti", "2c", "1/3", "2/3", 0.25], ["Nb", "2d", "2/3", "1/3", 0.25], ["O", "12i", 0.0037, 0.3544, 0.1351]], "relaxed_in": "r²SCAN", "starting_structure": "a calculated one from the Alexandria database"}, "values": {"electron_frohlich_coupling": null, "electron_polaron_binding_meV": null, "electron_polaron_mass_m_e": null, "hole_frohlich_coupling": null, "hole_polaron_binding_meV": null, "hole_polaron_mass_m_e": null, "mean_longitudinal_polar_phonon_meV": null}, "ground_state": {"method": "r²SCAN", "program": "dft", "energy_above_hull_meV_per_atom": 43, "magnetic_order": "none"}, "notes_on_the_results": {"notes": ["A vibration at Γ is imaginary, at 80i cm⁻¹, so the crystal would distort. That vibration's kinetic energy is 55% Nb and 45% Ti.", "ε∞ is 5.32. What follows is for the undistorted crystal, and leaves out any vibration that stays imaginary with the long wave's own field. By the others, 1/ε∞ − 1/ε₀, as a mean over directions, is 0.164. The longitudinal polar modes that screen most lie between 44 and 93 meV. Of all this, only ε∞ counts as a value.", "Electrons, at a point near k = (0.34, 0.31, 0.49): the conductivity mass is 1.0, and α uses ⟨√m⟩² = 1.0. Summed over the polar modes, α is 2.21, and with a mean phonon of 79 meV the length √(ħ/2mω) is 6.9 Å. The polaron is bound by 179 meV, and its mass is 1.6. None of these numbers for the electrons counts as a value, since the crystal would distort.", "Holes, at a point near k = (0.17, 0.08, 0): the conductivity mass is 1.9, and α uses ⟨√m⟩² = 3.1. Summed over the polar modes, α is 3.75, and with a mean phonon of 81 meV the length √(ħ/2mω) is 3.9 Å. The polaron is bound by 320 meV, and its mass is 8.0. With the band's anisotropy, the coupling is taken to add to the polaron's mass as α = 5.18 would in a round band. By direction and band, the masses run from about 0.90 to 10 or more, so one mass stands for them only roughly. So heavy a carrier, with so short a length, may really be a small polaron, which this model doesn't describe. None of these numbers for the holes counts as a value, since the crystal would distort."]}, "run_times": {"this_property": ["r²SCAN DFPT Γ-point phonons, permittivity and Born charges with their ground state (18 atoms, 48 k-points, further k-points of its own for the field's response): 34 s on 16 vCPUs (AMD EPYC).", "r²SCAN single point with band energies, 2 runs (18 atoms, 48 k-points): 11 s (bands at 197 k-points) and 19 s (bands at 393 k-points) on 16 vCPUs (AMD EPYC).", "r²SCAN single point with band energies, 3 runs (18 atoms, 48 k-points, bands at 1 k-point): 4 to 5 s each on 4 vCPUs (AMD EPYC), summing to 13 s.", "Together these used 18 vCPU-minutes."]}}